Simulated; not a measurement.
{"formula": "Ca2Au3In4Ge2", "space_group": "Cmmm", "property": "relaxed structure and formation energy", "method": {"name": "r²SCAN", "program": "our DFT code", "known_error": "On alloys and other crystals with few anions or none in our tests, it missed measured formation enthalpies by 0.05 eV per atom and volumes by 1.5% on average. Its competing phases and elements may have used any of our builds. Put on one zero, their energies agreed within 0.13 meV per atom in nine of ten, but about one magnetic run in fifty ended in another state."}, "notes": ["A learned potential took the relaxation's first steps, and DFT finished it. No distortion of lower symmetry was looked for, except any that an order of spins or orbitals brings, so the crystal may be unstable against one.", "The values with spin–orbit coupling rest on a further run, with no atom moved. All the others leave it out. In our tests on six compounds, our DFT code and VASP differed by 0.01 eV per atom on average in the coupling's effect on the formation energy.", "The hull is built from a list of measured and predicted phases of these elements, in the same method. Most of those were relaxed by a learned potential and then loosely by DFT, which in a few left the potential's cell as it was.", "In our tests the cohesive energies of 22 transition metals missed by 0.4 eV per atom on average, and a compound carries its elements' errors in proportion.", "The states at the Fermi level are averaged over about 0.1 eV.", "A label such as Au1 counts that element's sites, in the structure's order.", "The formation energy is relative to fcc Ca, fcc Au, tetragonal In and diamond Ge.", "Our list of phases has no other structure of this formula, so none was compared."], "structure": {"cell": {"a": 4.469, "b": 25.836, "c": 4.466}, "sites": [["Ca", "4i", 0, 0.1805, 0], ["Au", "2a", 0, 0, 0], ["Au", "4j", 0, 0.368, 0.5], ["In", "4i", 0, 0.434, 0], ["In", "4j", 0, 0.0668, 0.5], ["Ge", "4j", 0, 0.2724, 0.5]], "relaxed_in": "r²SCAN", "before_relaxation": {"source": "a calculated one, made by putting other elements into a structure from the Materials Project or the Crystallography Open Database and relaxing it with the learned potential PET-OMat", "space_group": "Cmmm", "cell": {"a": 4.504, "b": 26.168, "c": 4.505}, "sites": [["Ca", "4i", 0, 0.1811, 0], ["Au", "2a", 0, 0, 0], ["Au", "4j", 0, 0.3687, 0.5], ["In", "4i", 0, 0.4334, 0], ["In", "4j", 0, 0.0669, 0.5], ["Ge", "4j", 0, 0.2734, 0.5]]}}, "values": {"formation_energy_eV_per_atom": -0.512, "energy_above_hull_meV_per_atom": 28, "cohesive_energy_eV_per_atom": 3.4, "band_gap_eV": 0.0, "states_at_fermi_level_per_eV_per_atom": 0.36, "unenhanced_sommerfeld_coefficient_mJ_per_K2_per_mol_of_atoms": 0.84, "density_g_per_cm3": 8.21, "volume_Å3_per_atom": 23.44, "magnetic_order": "none", "formation_energy_with_spin_orbit_eV_per_atom": -0.528, "band_gap_with_spin_orbit_eV": 0.0, "states_at_fermi_level_with_spin_orbit_per_eV_per_atom": 0.37, "dimensions_of_bonding": 3, "is_polar": false, "nearest_neighbours_Å": {"Au–Ge": 2.47, "Au–In": 2.8, "Ca–Ge": 3.26}, "neighbours": {"Ca": "6 Ge (2 at 3.26 and 4 at 3.39 Å), 4 Au at 3.40 Å and 4 In (2 at 3.69 and 2 at 3.71 Å)", "Au1": "8 In (4 at 2.81 and 4 at 2.82 Å) [cube]", "Au2": "1 Ge at 2.47 Å, 4 In (2 at 2.80 and 2 at 2.81 Å) and 4 Ca at 3.40 Å", "In1": "4 Au at 2.81 Å, 5 In (4 at 3.16 and 1 at 3.41 Å) and 2 Ca at 3.71 Å", "In2": "4 Au (2 at 2.80 and 2 at 2.82 Å), 5 In (4 at 3.16 and 1 at 3.45 Å) and 2 Ca at 3.69 Å", "Ge": "1 Au at 2.47 Å, 2 Ge at 2.52 Å and 6 Ca (2 at 3.26 and 4 at 3.39 Å)"}, "lowest_mixture_of_other_formulas": [{"formula": "AuIn2", "space_group": "Fm-3m", "share_of_atoms": 0.429, "formation_energy_eV_per_atom": -0.312, "structure_is_from": "the Materials Project"}, {"formula": "CaAuGe", "space_group": "Pnma", "share_of_atoms": 0.312, "formation_energy_eV_per_atom": -0.788, "structure_is_from": "the Materials Project"}, {"formula": "Ca3AuIn3Ge2", "space_group": "P-62m", "share_of_atoms": 0.234, "formation_energy_eV_per_atom": -0.686, "structure_is_from": "Alexandria"}, {"formula": "Ge", "share_of_atoms": 0.026}], "energy_above_that_mixture_meV_per_atom": 28}, "notes_on_the_results": {"notes": ["No moments survive from a start with parallel spins."]}, "run_times": {"relaxation_and_ground_state": ["The learned potential PET-MAD, first guess at the structure, which DFT may not use (11 atoms): 9 s on 4 vCPUs (AMD EPYC).", "Our DFT code, r²SCAN single point, 4 runs (11 atoms): from 14 s (120 k-points, light settings) to 30 s (336 k-points) on 4 vCPUs (AMD EPYC), summing to 82 s.", "Our DFT code, r²SCAN relaxation, 2 runs (11 atoms): 14 s (336 k-points, 5 steps) and 27 s (243 k-points, 9 steps) on 16 vCPUs (AMD EPYC).", "Our DFT code, r²SCAN single point with band energies (11 atoms, 243 k-points, bands at 182 k-points): 15 s on 16 vCPUs (AMD EPYC).", "Our DFT code, r²SCAN single point with density of states (11 atoms, 100 k-points, 800-point k-mesh for the density of states): 18 s on 16 vCPUs (AMD EPYC).", "Our DFT code, r²SCAN+SOC single point with density of states (11 atoms, 100 k-points, 800-point k-mesh for the density of states): 47 s on 16 vCPUs (AMD EPYC).", "Together these used 38 vCPU-minutes."]}}